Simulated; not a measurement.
{"title": "A matched pair for the selective deposition of Si₃N₄: SiH₂I₂, with no inhibitor, on TiN(100) and on Si₃N₄", "precursor": "SiH₂I₂ [diiodosilane]", "series": ["Selective deposition: each precursor, with no inhibitor, on two surfaces. The first is bare TiN(100), and the second is amorphous Si₃N₄ with 4.3 NH₂ and 4.3 NH per nm²"], "method": "Plane-wave PAW DFT, on periodic slabs. Learned potentials quenched any glass and proposed the poses and paths, and r²SCAN+rVV10 refined the lowest, so it gives the structures, bond lengths and charges. The other functionals' energies are single points on those structures, with hybrids only where the slab has a gap. A lower pose or path may exist, and only a few sorts of first reaction were searched.", "known_errors": "Such calculations failed our test of whether they predict a measured selectivity. A kinetic rule, which we fixed beforehand, turned their energies into a call of growth on one surface, on the other, or with no selectivity. It was right for 22 of 50 published cases (44%), where always saying “no selectivity” is right for 25. Of the 25 selective cases it got 6 and had 3 backwards, and it called 9 of the other 25 selective. Where all the functionals agreed it was right for 19 of 38. On 24 further cases it got 11, as does that same guess. This tests the slabs, the energies and that rule together, and says nothing of any one energy's accuracy. The simpler comparisons of rates that are given here weren't tested themselves, and neither they nor the methods' agreement should be read as a forecast of whether or where a film grows. Each surface is one small, ideal patch, which is taken to stay as it is. A rate is that of the most reactive site that was found, however scarce, so a face with few such sites can seem as reactive as one with many. Steps, grain boundaries, dirt, later reactions, the precursor's decomposition in the gas and the growth of nuclei are left out, so a ratio of first steps' rates isn't a film's selectivity. This method's transition states missed our check against measurements: r²SCAN+rVV10 put 18 of 19, mostly of small molecules on silicon and metals, lower against the gas than experiments do, and was off by 0.38 eV on average (76% of their mean size, or 3.7 decades in a rate at 250 °C), and rev-vdW-DF2 by 0.30 eV (59%). A second check judged r²SCAN+rVV10's mean errors by pass marks that we fixed beforehand. Its measurements are mostly of small molecules, and its desorptions mostly of weakly bound ones, near 200 K. The 55 free-energy barriers to desorption from metals were 22% off, mostly too high, which passes, but is no better than guessing one value for all (rev-vdW-DF2 was 30% off, mostly too low, and misses). Without Au and Ag r²SCAN+rVV10's error is 32%, which would miss. The 31 on bare oxides and graphite were 18% off, which passes (rev-vdW-DF2 was 29% off, and misses). The 20 prefactors of desorption were 1.5 decades off, mostly too high, which only just passes, but is no better than guessing one value for all. The 16 free-energy barriers to a first reaction on metals were 26% off, mostly too low, which misses (rev-vdW-DF2 was 26% off, mostly too low, and misses). The 14 free-energy barriers to a layer's decomposition on metals were 51% off, mostly too high, which misses, and is no better than guessing one value for all (rev-vdW-DF2 was 50% off, and misses). The worst was four times too high, in a perfect layer that left its fragments no free site, and 3 more layers gave no value. The 10 chances that a precursor reacts at a collision were 4.2 decades off, too high in 8, which misses, and is no better than guessing one value for all (rev-vdW-DF2 was 4.0 decades off, too high in 8, and misses). About half of those references are our estimates from the dose that saturates a face, whereas the calculation is for its best site. The 12 chances that H₂ or CH₄ reacts at a collision with a metal were 1.6 decades off, too high in 12, which passes (rev-vdW-DF2 was 1.0 decades off, too high in 10, and passes). The 43 full layers' densities were 27% off, which misses. On metals the outcome was right for 42 of 43 molecules that react on heating, and 18 of 27 that leave whole, which misses. Another 5 of its slowest cases hadn't ended. No rate was checked for a precursor of Mo, Ru or Hf, on a native oxide, or for any precursor on a layer. The Si₃N₄ slab isn't in its lowest form. The values here count from the slab as it was prepared, unless they say otherwise.", "definitions": "Energies are electronic ones, in eV, with no zero-point term. A binding energy, a top and a reaction energy count from the surface and the molecule apart, and are negative where they lie lower. A reaction's top is its highest saddle, or what stands in for one, and its products may lie higher still. Its barrier is that top above the whole molecule's bound state, as it's given. No barrier was searched between that state and the gas or a path's start, so the desorption barrier is taken as the binding's size. A reaction's values are those of the site where its path was followed, and its product may lie lower at another. A table of the fastest reaction's rates takes each method's own fastest at each temperature. A star marks what is bound to the surface, and ·H a molecule or ligand that has taken up a hydrogen.", "rates": {"about": "Rates are by transition-state theory, from each named method's energies on r²SCAN+rVV10's structures, with a value for each temperature. The spread is the range of the methods' logarithms. rev-vdW-DF2 and optB88-vdW are close kin, so their agreement shows little. Gases are ideal, with their translation, rigid rotation, symmetry number and spin. Calculated vibrations are r²SCAN+rVV10's harmonic ones, of the whole molecule and of the surface's light atoms that it engages. A small imaginary one counts as real, and any under 50 cm⁻¹ is raised to that. Estimated vibrations come from a rule of ours, which turns a gas's rigid motions into soft vibrations and is fitted to calculated ones, so their prefactors are only typical ones. On 919 calculated states, most of them outside that fit, it misses the free energy's thermal part by 12% on average (about 13-fold in a rate at 280 °C), and by far more with bulky ligands, so it's shifted to match a like calculated state where there is one. Every site is taken to cover 0.2 nm², to match the calculated one, to ignore its neighbours and to trap each molecule that strikes it while it's empty. Desorption follows from that by detailed balance. “At once” marks a constant over kT/h, about 10¹³ s⁻¹, where this theory fails and no spread is given. A reaction's rate is how fast an unreacted site is converted for good, if that were its only reaction. A product can fall back until its by-product leaves, or until a further step uses it up, which is assumed to take a second. Only the time that a site spends unreacted is counted, so a rate can exceed that step's. The rate includes the wait for a molecule, so it can't exceed the collisions, and methods that all reach that limit may still differ on the barrier. Tunnelling, other conformers and a weakly bound molecule's free gliding are left out, so the spread isn't the whole error. These are single steps on an ideal face, and not rates of growth.", "celsius": [250, 400, 550], "pressures_Pa": {"precursor": 10}}, "surfaces": {"TiN(100)": {"is": "bare TiN(100)", "work_function_eV": {"r²SCAN+rVV10": 2.79}}, "Si₃N₄": {"is": "amorphous Si₃N₄ with 4.3 NH₂ and 4.3 NH per nm²", "note": "This is one patch of 1.2 nm² of one glass, whose sites differ from each other and from other patches'. Its top has tetrahedra that share an edge, which may be unusually reactive.", "slab's_band_edges_from_the_vacuum_eV": {"r²SCAN+rVV10": {"highest_filled": -4.53, "lowest_empty": -0.76}, "HSE06-D3(BJ)": {"highest_filled": -5.15, "lowest_empty": -0.75}}}}, "precursor_on_the_clean_surfaces": {"TiN(100)": {"cell": "1.16 nm², 104 atoms before the gas, 3×3 k-points and 510 eV", "whole_molecule": {"held_by": "1 bond between its Si and the face's Ti and 2 bonds between its I and the face's Ti", "shortest_distances_Å": {"its Si to the face's Ti": 2.66, "its I to the face's Ti": 2.85}, "its_most_stretched_bond": "Si–I, by 20%", "bader_charge_of_the_bound_molecule_e": -1.15, "binding_energy_eV": {"r²SCAN+rVV10": -2.58, "rev-vdW-DF2": -2.19, "optB88-vdW": -2.39, "spread": "0.39 eV (15%)"}, "vibrations": "calculated", "desorption": {"log10_prefactor_per_second_at_400_C": 16.2, "log10_rate_constant_per_second": {"r²SCAN+rVV10": [-7.4, -2.1, 1.2], "rev-vdW-DF2": [-3.7, 0.8, 3.6], "optB88-vdW": [-5.6, -0.7, 2.4], "spread": [3.7, 2.9, 2.4]}}}, "fastest_reaction_by_r²SCAN+rVV10_at_400_C": {"equation": "SiH₂I₂ → SiH₂I* + I*", "doubts": ["Some of these results are doubtful; see the notes after them."], "sort": "scission of its Si–I bond", "bader_charge_of_the_gas's_atoms_at_its_end_e": -1.16, "reaction_energy_eV": {"r²SCAN+rVV10": -2.47, "rev-vdW-DF2": -2.09, "optB88-vdW": -2.29, "spread": "0.38 eV (15%)"}, "vibrations": "calculated", "notes_on_the_results": {"doubts": ["No barrier was found on the path to its product. By r²SCAN+rVV10 at 400 °C its product mostly falls back, so its rate rests on the assumed further step, and would be higher if that is quicker, as when its parts move apart on the metal or one of them desorbs."]}}, "log10_rate_of_the_fastest_reaction_per_site_per_second": {"r²SCAN+rVV10": [-1.3, -1.1, -1.0], "rev-vdW-DF2": [-1.2, -1.1, -1.1], "optB88-vdW": [-1.3, -1.1, -1.0], "spread": [0.1, 0.0, 0.1]}}, "Si₃N₄": {"cell": "1.16 nm², 105 atoms before the gas, 1×1 k-points and 510 eV", "doubts": ["Some of these results are doubtful; see the notes after them."], "whole_molecule": {"held_by": "1 bond between its Si and the face's N and 1 hydrogen bond between its I and the face's H", "shortest_distances_Å": {"its Si to the face's N": 1.88, "its I to the face's H": 2.7}, "its_most_stretched_bond": "Si–I, by 21%", "bader_charge_of_the_bound_molecule_e": -0.01, "binding_energy_eV": {"r²SCAN+rVV10": -1.04, "rev-vdW-DF2": -0.92, "optB88-vdW": -1.05, "HSE06-D3(BJ)": -1.35, "ωB97M-V": -1.14, "spread": "0.43 eV (41%)"}, "vibrations": "calculated", "desorption": {"log10_prefactor_per_second_at_400_C": 17.5, "log10_rate_constant_per_second": {"r²SCAN+rVV10": [9.0, 10.9, 12.1], "rev-vdW-DF2": [10.1, 11.8, 12.8], "optB88-vdW": [8.9, 10.8, 12.0], "HSE06-D3(BJ)": [6.0, 8.6, 10.2], "ωB97M-V": [8.1, 10.2, 11.5], "spread": [4.1, 3.2, 2.6]}}}, "fastest_reaction_by_r²SCAN+rVV10_at_400_C": {"equation": "N–H* + SiH₂I₂ → N–SiH₂I* + HI", "sort": "exchange of its I with the face's N–H", "lengths_at_its_top_Å": {"N–H, parting": 1.03, "Si–I, parting": 2.7, "Si–N, forming": 1.93}, "barrier_eV": {"r²SCAN+rVV10": 0.44, "rev-vdW-DF2": 0.4, "optB88-vdW": 0.4, "HSE06-D3(BJ)": 0.44, "ωB97M-V": 0.51, "spread": "0.11 eV (25%)"}, "top_eV": {"r²SCAN+rVV10": -0.6, "rev-vdW-DF2": -0.53, "optB88-vdW": -0.66, "HSE06-D3(BJ)": -0.91, "ωB97M-V": -0.63, "spread": "0.38 eV (63%)"}, "reaction_energy_with_the_by_product_in_the_gas_eV": {"r²SCAN+rVV10": -0.27, "rev-vdW-DF2": -0.25, "optB88-vdW": -0.37, "HSE06-D3(BJ)": -0.43, "ωB97M-V": -0.4, "spread": "0.18 eV (67%)"}, "desorption_barrier_of_the_by_product_eV": {"r²SCAN+rVV10": 1.24, "rev-vdW-DF2": 1.13, "optB88-vdW": 1.15, "HSE06-D3(BJ)": 1.42, "ωB97M-V": 1.12, "spread": "0.30 eV (24%)"}, "vibrations": "calculated", "log10_prefactor_per_second_at_400_C": 11.6, "notes_on_the_results": {"doubts": ["At its path's end the HI has given its proton to another atom, so its desorption energy includes its forming again."]}}, "log10_rate_of_the_fastest_reaction_per_site_per_second": {"r²SCAN+rVV10": [2.6, 1.5, 0.9], "rev-vdW-DF2": [1.9, 1.0, 0.5], "optB88-vdW": [3.1, 2.0, 1.3], "HSE06-D3(BJ)": [4.1, 3.7, 2.8], "ωB97M-V": [2.9, 1.8, 1.1], "spread": [2.2, 2.7, 2.3]}, "other_reactions": [{"equation": "SiH₂I₂ → SiH₂I* + I*", "r²SCAN+rVV10": {"top_eV": -0.12, "reaction_energy_eV": -1.03}, "notes_on_the_results": {"doubts": ["At 400 °C its product mostly falls back."]}}], "notes_on_the_results": {"doubts": ["The bound molecule has a bond far longer than in the gas (Si–I, by 21%), so it's only loosely called whole."]}}}, "comparison": {"about": "These are calculated steps on ideal slabs, and no forecast of whether or where a film grows, even where the methods agree. A rule that we built on such steps called 22 of 50 published cases of selective deposition rightly (44%), where always saying “no selectivity” gets 25. What follows comes from the same states as the rates above. The precursor's uptake is how often an empty site gains it for at least a second. Where the bound molecule stays that long, every collision is assumed to count, less any that a calculated saddle before that state turns back. Otherwise it's the collisions times the chance of its likeliest reaction that leaves its central atom there. It has a range where a product can fall back or carry that atom off, or where the whole molecule, if it ignored its neighbours, would fill most sites but leaves within a second, as the further step that uses that state up takes a second or no time. Where r²SCAN+rVV10 has a by-product leave within that second, its calculated exit is the further step, and gives no range.", "log10_of_the_precursor's_uptake_on_TiN(100)_over_that_on_Si₃N₄": {"r²SCAN+rVV10": [1.6, 2.5, "0.9 to 3.1"], "rev-vdW-DF2": [2.2, "1.2 to 3.1", "-1.0 to 3.5"], "optB88-vdW": [1.0, 2.1, "-0.6 to 2.7"], "spread": [1.2, 1.3, 1.9]}, "at_400_C": "By r²SCAN+rVV10, on TiN(100) the precursor binds by 2.6 eV and stays, and is assumed to be taken up at every collision, which is an upper limit, as any barrier on its way in is left out. On Si₃N₄ the precursor is taken up by reacting (N–H* + SiH₂I₂ → N–SiH₂I* + HI), at about 10^2 s⁻¹. Its calculated uptake is at least tenfold faster on TiN(100) by all 3 methods. It's over 1 s⁻¹ on both by all 3 methods."}, "run_times": {"about": "Measured hours of all the calculations that this pair draws on, most of which other records share. A card is a GPU.", "programs": ["dft", "dft", "PET-MAD-S 1.6.0", "simple-dftd3 1.7"], "r²SCAN+rVV10": {"core_hours": 163.26}, "rev-vdW-DF2": {"core_hours": 15.1}, "optB88-vdW": {"core_hours": 8.03}, "HSE06-D3(BJ)": {"core_hours": 17.86}, "ωB97M-V": {"core_hours": 58.23, "card_hours": 0.01}, "searches, and other runs": {"core_hours": 100.91, "card_hours": 0.07}}}